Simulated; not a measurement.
{"formula": "Pd12Sn3As", "space_group": "P4/mmm", "property": "Bader charges", "method": {"name": "r²SCAN, with Bader's analysis of the density", "program": "our DFT code", "known_error": "In our tests on over 100 crystals, our DFT code's and VASP's mean charges of an element differed by 0.01 e in the median, and by about 0.3 e at most, in perchlorates, where our DFT code's match a calculation with all the electrons."}, "notes": ["Sites are numbered by element in the order of the structure's list, and are given only where an element's atoms differ by 0.05 e or more.", "A Bader charge is not an oxidation state: in a salt it's usually smaller, and in an alloy it also counts how the atoms share the space.", "Our own script averages the atoms' charges, and gives any maximum of the density on a bond between two like atoms of a non-metal or metalloid to those atoms.", "Electrons between the atoms, as in an electride, count as an atom's unless the density has a maximum there.", "The values leave out spin–orbit coupling."], "structure": {"cell": {"a": 3.988, "c": 15.89}, "sites": [["Pd", "1a", 0, 0, 0], ["Pd", "1b", 0, 0, 0.5], ["Pd", "2g", 0, 0, 0.2538], ["Pd", "4i", 0, 0.5, 0.1266], ["Pd", "4i", 0, 0.5, 0.3794], ["Sn", "1c", 0.5, 0.5, 0], ["Sn", "2h", 0.5, 0.5, 0.2515], ["As", "1d", 0.5, 0.5, 0.5]], "relaxed_in": "r²SCAN", "starting_structure": "a calculated one from the Alexandria database"}, "values": {"mean_charges_e": {"Pd": -0.23, "Sn": 0.87, "As": 0.16}, "charges_of_unlike_sites_e": {"Pd1": -0.3, "Pd2": -0.06, "Pd3": -0.29, "Pd4": -0.29, "Pd5": -0.17}, "mean_basin_volumes_Å3": {"Pd": 15.9, "Sn": 15.5, "As": 15.5}}, "ground_state": {"method": "r²SCAN", "program": "our DFT code", "energy_above_hull_meV_per_atom": 48, "magnetic_order": "none"}, "run_times": {"this_property": ["Our DFT code, r²SCAN single point with Bader charges (16 atoms, 864 k-points): 32 s on 16 vCPUs (Intel Xeon)."]}}